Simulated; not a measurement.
{"formula": "K2InVCl6", "space_group": "P-1", "property": "effective masses", "method": {"name": "r²SCAN+U+rVV10 without spin–orbit coupling or phonons, as the bare bands' conductivity masses, averaged over each edge's carriers at 300 K", "program": "The DFT code and BoltzTraP2 26.3.1"}, "notes": ["A carrier's mass is the harmonic mean over directions.", "The distance to the next band is the least at one k-point, among the states within 0.1 eV of the edge.", "Spin–orbit coupling on its heavy atoms can change the masses markedly.", "The moments are held in their order, which a real crystal may have lost at 300 K. Another order, even of nearly the same energy, can halve or double a heavy mass.", "Values are capped at 50 mₑ. A heavier mass is only rough, and the interpolation's noise can make it far too light.", "These masses can depend strongly on the U, and with the same U two codes differed by a quarter in one of our tests. Real carriers in such a crystal may hop as small polarons, which are left out.", "The remaining notes are on the crystal's structure and ground state.", "In our tests on five chlorides and bromides, the gap in r²SCAN with a U was up to 1.5 eV too narrow.", "r²SCAN+U+rVV10 can choose the wrong magnetic order, or give one to a crystal that really has none.", "With a U, an order of the d orbitals can distort a crystal far more than it really does."], "caution": "Some of these results are doubtful; see the notes after them.", "values": {"electron_mass_mₑ": 4.0, "electron_masses_by_direction_mₑ": {"along a": 1.3, "at 17° from the normal to the ac plane": "over 50", "at 18° from [01−1]": "over 50"}, "electron_density_of_states_mass_mₑ": 7.4, "effective_density_of_conduction_states_at_300_K_per_cm3": 5e+20, "distance_to_the_next_conduction_band_of_its_spin_eV": 1.18, "hole_mass_mₑ": 0.94, "hole_masses_by_direction_mₑ": {"at 7° from a": 0.57, "at 26° from the normal to the ab plane": 1.3, "at 10° from the normal to the ac plane": 1.5}, "hole_density_of_states_mass_mₑ": 1.3, "effective_density_of_valence_states_at_300_K_per_cm3": 3.7e+19, "distance_to_the_next_valence_band_of_its_spin_eV": 0.15}, "structure": {"cell": {"a": 6.776, "b": 7.091, "c": 7.508, "alpha": 93.6, "beta": 116.08, "gamma": 115.76}, "sites": [["K", "2i", 0.4639, 0.224, 0.7266], ["In", "1a", 0, 0, 0], ["V", "1g", 0, 0.5, 0.5], ["Cl", "2i", 0.072, 0.7942, 0.3408], ["Cl", "2i", 0.1725, 0.3682, 0.3478], ["Cl", "2i", 0.4183, 0.7354, 0.8075]], "relaxed_in": "r²SCAN+U+rVV10 (U = 1 eV on V)", "starting_structure": "a calculated one from the Alexandria database"}, "ground_state": {"method": "r²SCAN+U+rVV10", "program": "dft", "energy_above_hull_meV_per_atom": 113, "magnetic_order": "antiferromagnetic"}, "notes_on_the_results": {"notes": ["Electrons: 1.33 mₑ along a, 200 at 17° from the normal to the ac plane and 600 at 18° from [01−1], with a harmonic mean of 3.95. Their density-of-states mass, with all bands and valleys, is 7.39 mₑ. At the edge's own wavevector, the next band of its spin lies 1.20 eV higher. Among the states within 0.1 eV of the edge, that vertical distance falls to about 1.18 eV.", "The gap of these bands, 0.79 eV, is well under HSE06's, 1.71, but HSE06 can overstate the gaps of such compounds, so either may be the nearer.", "The magnetic cell is twice as large as the crystal's primitive cell. That folds the bands, so the next band can be the same one, brought from another wavevector.", "The remaining notes are on the crystal's structure and ground state.", "The crystal's relaxation began in space group R-3 with 10 atoms in the primitive cell, and didn't keep that symmetry."], "on_the_method": {"known_error": "We have no test on magnets or on bands as narrow as its electrons', whose masses depend strongly on the functional and the U, and whose real carriers often hop as small polarons."}}, "run_times": {"this_property": ["r²SCAN+U+rVV10 single point with band energies, 5 runs (20 atoms, 72 k-points, spin-polarised): from 80 s (bands at 56 k-points) to 2.7 min (bands at 320 k-points) on 16 vCPUs (Intel Xeon), summing to 9.0 min.", "BoltzTraP2, band interpolation and Boltzmann transport (20 atoms, 6 bands, 582 irreducible k-points): 5 s on 4 vCPUs (Intel Xeon).", "Together these used 2.4 vCPU-hours."]}}